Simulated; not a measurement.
{"formula": "Sr5Bi3", "space_group": "P6_3/mcm", "property": "pair of antisites", "of": {"defect": "Bi and Sr on each other's sites", "charge": 0}, "method": {"name": "r²SCAN+rVV10 supercell, relaxed in a fixed cell", "program": "dft", "known_error": "It wasn't checked against measurement; in our tests larger cells changed it by up to 0.52 eV, and may change it by more where the two atoms aren't neighbours or leave their sites."}, "notes": ["Two nearby atoms of unlike elements, from among Bi and Sr, were exchanged in a ferromagnetic supercell of 48 atoms that repeats every 9.7 Å, and all atoms were relaxed in the fixed cell.", "An element's sites are numbered in the order in which the structure lists them.", "The values leave out spin–orbit coupling."], "caution": "The crystal's structure or ground state is in some doubt; see the notes after the results.", "structure": {"cell": {"a": 9.672, "c": 7.479}, "sites": [["Sr", "4d", "1/3", "2/3", 0], ["Sr", "6g", 0.2518, 0, 0.25], ["Bi", "6g", 0.6097, 0, 0.25]], "relaxed_in": "r²SCAN+rVV10", "starting_structure": "a calculated one from the Materials Project"}, "values": {"energy_to_exchange_two_nearby_atoms_eV": 5.46}, "ground_state": {"method": "r²SCAN+rVV10", "program": "dft", "energy_above_hull_meV_per_atom": 0, "magnetic_order": "ferromagnetic", "kind_of_order_is_decided_in_this_method": false}, "notes_on_the_results": {"notes": ["The cheapest pair that stays exchanged is Bi–Sr1 (6.36 Å), whose exchange takes 5.46 eV.", "The mean distance to the atoms that were nearest to each site goes from 3.46 to 3.99 Å with Sr on Bi's site (7 Sr, which end at 3.65 to 4.58 Å) and from 3.58 to 3.94 Å with Bi on Sr1's site (2 Sr and 6 Bi, which end at 3.51 to 4.34 Å). Those atoms are each site's nearest before the swap, and needn't be so afterwards. The distances that shorten by 0.4 Å or more, to under 3.6 Å, are 1 Sr–Sr from 3.97 to 3.45 Å, 1 Bi–Sr from 3.97 to 3.20 Å, 2 Bi–Sr from 4.13 to 3.33 Å, 3 Bi–Sr from 3.97 to 3.47 Å, 1 Bi–Sr from 5.31 to 3.42 Å, 3 Bi–Sr from 4.13 to 3.45 Å and 3 more, which may include new bonds. In all, 6 Sr and 3 Bi move by 0.6 to 1.5 Å.", "It changes the crystal's net moment by −3.71 μB.", "One Bi lies 9.1 Å away, about as far as the supercell reaches, yet its bond to one Sr, which is 6.4 Å from the defect, goes from 3.97 to 3.85 Å. So the distortion may be that of the defect and its copies together, and a lone one's may differ. A learned potential (PET-OMat) gave DFT its first guess, and found no other low minimum by pushing the atoms around this pair, leaving aside any in which it goes back. Bi–Sr1 (3.52 Å), Bi–Sr2 (3.32 Å), Bi–Sr2 (3.46 Å), another Bi–Sr1 (3.52 Å) and Bi–Sr2 (3.97 Å) don't count, since on relaxing one of the two atoms goes back to its own site. But the exchange of Bi–Sr2 (3.97 Å) then leaves another defect, with an atom of Bi 4.0 Å from the nearest Bi site. That takes only about 2.6 eV, on the relaxation's k-points and with no further check, so the crystal may disorder more easily than its swap suggests.", "The remaining notes are on the crystal's structure and ground state.", "The magnetic order is undecided, since a rougher run with opposed spins, which are slight within the atomic spheres, ended near or below parallel spins and wasn't followed up. DFT often gives a metal weak moments that the real one lacks, so this one's may not be real."]}, "run_times": {"this_property": ["The learned potential PET-OMat, relaxations of a supercell with an antisite pair, 2 runs (48 atoms, 3 defect positions): 41 to 55 s each on 16 vCPUs.", "r²SCAN+rVV10 relaxation in a fixed cell, 6 runs (48 atoms, 18 k-points, spin-polarised): from 2.7 min (7 steps) to 42 min (36 steps) on 16 vCPUs, summing to 79 min.", "r²SCAN+rVV10 single point, 2 runs (16 atoms, spin-polarised): 9 s (54 k-points) and 17 s (324 k-points) on 16 vCPUs (AMD EPYC).", "r²SCAN+rVV10 single point (48 atoms, 108 k-points, spin-polarised): 13 min on 32 vCPUs (Intel Xeon).", "Together these used 28 vCPU-hours.", "Its runs, timed or not, include those on the perfect crystal."]}}